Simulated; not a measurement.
{"formula": "Li4Bi2O5", "space_group": "P-1", "property": "spin–orbit splittings at the band edges", "method": {"name": "r²SCAN with spin–orbit coupling", "program": "dft", "known_error": "In our tests on 11 semiconductors with no atom heavier than tellurium, r²SCAN's split-off energies were typically 5% under the measured ones (in Carrier and Wei, arXiv:cond-mat/0403409), while its gaps are usually too narrow, and its spin splittings have had only one test against measurement (Sakano et al., arXiv:1205.3005)."}, "notes": ["The bands, and so the gap, were made self-consistent with spin–orbit coupling, with no atom moved.", "The crystal has an inversion, which with time reversal keeps every level twofold, so no band's spins are split.", "Coordinates of k are in the reciprocal axes of the conventional cell."], "structure": {"cell": {"a": 5.513, "b": 7.564, "c": 7.704, "alpha": 89.79, "beta": 70.53, "gamma": 70.8}, "sites": [["Li", "2i", 0.1257, 0.171, 0.1703], ["Li", "2i", 0.134, 0.8192, 0.4676], ["Li", "2i", 0.1608, 0.4967, 0.8498], ["Li", "2i", 0.2718, 0.752, 0.0863], ["Bi", "2i", 0.3255, 0.0845, 0.7496], ["Bi", "2i", 0.3472, 0.3853, 0.3804], ["O", "2i", 0.0267, 0.0104, 0.6888], ["O", "2i", 0.033, 0.6069, 0.6361], ["O", "2i", 0.0369, 0.2855, 0.9633], ["O", "2i", 0.4298, 0.6065, 0.2525], ["O", "2i", 0.4797, 0.8451, 0.8764]], "relaxed_in": "r²SCAN", "starting_structure": "a calculated one from the Alexandria database"}, "values": {"r²SCAN_gap_without_the_coupling_eV": 2.95, "r²SCAN_gap_with_the_coupling_eV": 2.85, "valence_top_at": "near k = (0.5, 0.15, 0.3)", "conduction_bottom_at": "near k = (0.33, 0.13, 0.21)", "valence_spin_splitting_meV": 0, "valence_spin_splitting_coefficient_α_eV_Å": 0, "conduction_spin_splitting_meV": 0, "conduction_spin_splitting_coefficient_α_eV_Å": 0}, "ground_state": {"method": "r²SCAN", "program": "dft", "energy_above_hull_meV_per_atom": 29, "magnetic_order": "none"}, "notes_on_the_results": {"notes": ["Without the coupling, neither edge is a threefold level that lies clear of the other bands, so no split-off energy is given.", "The remaining notes are on the crystal's structure and ground state.", "Without spin–orbit coupling, a wide gap in r²SCAN of an oxide of Bi is typically within about 10% of the measured edge of absorption."]}, "run_times": {"this_property": ["r²SCAN+SOC single point with band energies (22 atoms, 36 k-points, with a search for the band edges over many further k-points): 11 s on 16 vCPUs (AMD EPYC)."]}}